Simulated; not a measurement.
{"formula": "CuIrS2", "space_group": "C2/m", "property": "Bader charges", "method": {"name": "r²SCAN, with Bader's analysis of the density", "program": "our DFT code", "known_error": "In our tests on over 100 crystals, our DFT code's and VASP's mean charges of an element differed by 0.01 e in the median, and by about 0.3 e at most, in perchlorates, where our DFT code's match a calculation with all the electrons."}, "notes": ["Sites are numbered by element in the order of the structure's list, and are given only where an element's atoms differ by 0.05 e or more.", "A Bader charge is not an oxidation state: in a salt it's usually smaller, and in an alloy it also counts how the atoms share the space.", "Our own script averages the atoms' charges, and gives any maximum of the density on a bond between two like atoms of a non-metal or metalloid to those atoms.", "The values leave out spin–orbit coupling.", "The remaining notes are on the crystal's structure and ground state.", "r²SCAN puts Cu's and Ag's filled d levels too high, so such a compound's gap is typically 0.6 to 1.1 eV too narrow, and can close."], "values": {"mean_charges_e": {"Cu": 0.52, "Ir": 0.56, "S": -0.54}, "charges_of_unlike_sites_e": {"S1": -0.46, "S2": -0.61}, "mean_basin_volumes_Å3": {"Cu": 14.7, "Ir": 15.6, "S": 18.2}}, "structure": {"cell": {"a": 12.203, "b": 3.566, "c": 6.3, "beta": 103.26}, "sites": [["Cu", "4i", 0.0248, 0, 0.2808], ["Ir", "4i", 0.2466, 0, 0.2446], ["S", "4i", 0.1547, 0, 0.8676], ["S", "4i", 0.3556, 0, 0.6094]], "relaxed_in": "r²SCAN", "starting_structure": "a calculated one from the Alexandria database"}, "ground_state": {"method": "r²SCAN", "program": "our DFT code", "energy_above_hull_meV_per_atom": 79, "magnetic_order": "none"}, "run_times": {"this_property": ["Our DFT code, r²SCAN single point with Bader charges (8 atoms, 288 k-points): 28 s on 4 vCPUs (Intel Xeon)."]}}